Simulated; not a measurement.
{"property": "core-level binding energies and their shifts (XPS)", "surface": "bare Al(111)", "species": "Hacac (acetylacetone (enol)), adsorbed whole. 2 of its O are each bonded to 1 Al of the surface; 1 of its C is bonded to 1 Al of the surface.", "structure_from": "r²SCAN+rVV10 in our DFT code relaxed it, after a search with a learned potential. It's the lowest structure found in which the adsorbate stays whole, and its reactions, which may lead lower, weren't searched for. In that functional it lies at -1.11 eV from the clean slab and the free adsorbate.", "series": ["Core levels after adsorption of Hacac on the close-packed faces of bare metals, changing the metal"], "slab": "The slab was cut from the bulk crystal, with 4 atomic layers. The lowest 2 are held at the bulk's places. Here its cell has 64 Al, 5 C, 2 O and 8 H in all, on 1.10 nm², which makes 0.91 of the added species per nm².", "definition": "A binding energy is the energy that takes one electron out of that atom's core shell, with the other electrons relaxed and the nuclei held, as in the main line of an X-ray photoelectron spectrum (XPS). It counts from the Fermi level. For a shift from a gas, the clean face's work function is added. A shift is this line less the other, so that a positive one is a higher binding energy. Its initial-state part is the change in the depth of the shell's Kohn–Sham level without a hole, and its final-state part is the rest, which is negative where the hole is better screened. Satellites, multiplets and vibrations are left out.", "method": "Plane-wave PAW DFT in VASP 6.6.1, in r²SCAN, RPBE and PBEsol, all on that one structure, with a cutoff of 450 eV, real-space projectors, Gaussian smearing of 0.15 eV, a Γ-centred 3×3 mesh, and the Coulomb kernel cut off across the vacuum. The PAW files are Al_GW, C, O and H. Each energy is the difference of two self-consistent total energies, with and without the hole (ΔSCF). The hole is spherical and has no spin, and the rest of the core is frozen. The runs have no spin. The electron goes to the Fermi level. Our own classical correction, for a charge and its mirror image with the calculated dipole, takes out the repulsion of the hole's periodic images. Charges are Bader's, from critic2, and count the hole's own. They're only a rough guide to a shift, since a hole makes its atom's basin swell, and the border between two atoms of one element moves easily. So a species' gain of Bader electrons overstates what the hole draws from the slab, most of all where its atom is bonded to the surface. A bond here is a distance within about 0.4 Å of the sum of two covalent radii.", "scale": "The calculation gives only differences, so each functional is made to match one measured line of each element, which no shift depends on: O 1s at 539.9 eV in H2O gas (as given by Ozaki et al., 2016); C 1s at 290.84 eV in CH4 gas (as given by Wang and Chong, 2025); Al 2p3/2 at 72.7 eV from the Fermi level in aluminium (as given by Preobrajenski et al., 2021).", "known_errors": "Our lab check was on faces of metals, clean and with atoms or small molecules. r²SCAN missed 19 measured shifts of the substrate's own top atoms by 0.07 eV on average, or 20% of their mean size (RPBE by 0.06 eV and PBEsol by 0.06 eV), and by 0.1 at most, and had the right sign in 15 of the 15 of 0.2 eV or more. It missed 34 binding energies by 0.20 eV on average, or 0.05% (RPBE by 0.26 eV and PBEsol by 0.27 eV), and by 0.7 at most. In a change of those from one species or surface to another it missed by 0.29 eV, or 23% of the changes' mean size. That met our own marks. It had no case like this one, with such a species on this sort of substrate, so these values' errors may be larger. On the molecules by which we chose the PAW files, r²SCAN's shifts differed on average from those of all-electron PySCF, whose whole core relaxes, by 0.03 eV for O (2%; 8 molecules; 0.05 eV in the final-state part alone), 0.05 eV for C (1%; 10 molecules; 0.03 eV in the final-state part alone) and 0.15 eV for Al (6%; 6 molecules; 0.09 eV in the final-state part alone). In tests on Al, Cu or Ru, a line moved by 0.02 eV on average and 0.07 at most with the holes twice as far apart, at the same coverage (6 holes, in PBEsol); by 0.01 eV on average and 0.02 at most with a finer k-mesh (6 holes, in PBEsol); by 0.04 eV on average and 0.14 at most with a cutoff of 600 eV and exact projectors (6 holes, in r²SCAN). At the top of a tall species the holes' distance moved one by 0.11 eV. No thicker slab of a metal was tested. No shift of a surface species from a free molecule was checked against measurements, and such a one also has the error of the face's vacuum level. The lines are for this coverage, and include the field of the species in the other cells. In three PBEsol tests outside metals, a quarter of the coverage moved a line by 0.14 to 0.37 eV, or 14 to 27% of the species' change to the vacuum level. A line also depends on its structure: bonds 0.02 Å shorter moved one molecule's Hf 4f by 0.22 eV.", "substrate": {"about": "Its own lines are of a hole in a supercell of 64 atoms of the bulk crystal, at the slab's calculated lattice. The scales' crystals have lattices of their own, so even a pure metal's line can differ a little from the one that sets its scale.", "binding_energy_eV": {"Al 2p3/2": {"r²SCAN": 72.65, "RPBE": 72.64, "PBEsol": 72.64}}, "clean_face's_work_function_eV": {"r²SCAN": 4.07, "RPBE": 3.97, "PBEsol": 4.1}, "work_function_with_the_species_in_r²SCAN_eV": 3.71}, "lines": [{"line": "O 1s", "atom": "O1", "which_is": "O in Hacac, bonded to C, and to Al of the surface", "atoms_like_it_with_itself": 1, "bond_lengths_ang": {"C": [1.36], "surface Al": [1.81]}, "hydrogen_bonds": ["accepted from O, 1.80 Å from the H"], "height_over_the_clean_face's_outermost_heavy_atom_ang": 2.1, "binding_energy_eV": {"r²SCAN": 531.42, "RPBE": 531.36, "PBEsol": 531.57}, "shifts": [{"from": "free Hacac's O bonded to C", "eV": {"RPBE": -1.8, "PBEsol": -1.66}, "initial-state_part_in_r²SCAN_eV": 0.58, "final-state_part_in_r²SCAN_eV": -2.31}], "in_r²SCAN": {"bader_charge_without_and_with_the_hole_e": [-1.41, -0.84], "species'_gain_of_bader_electrons_with_the_hole": 0.39, "correction_for_the_hole's_images_already_included_eV": -0.03}}, {"line": "C 1s", "atom": "C2", "which_is": "C in Hacac, bonded to 2 C and O, and to Al of the surface", "atoms_like_it_with_itself": 1, "bond_lengths_ang": {"C": [1.48, 1.51], "O": [1.54], "surface Al": [2.11]}, "height_over_the_clean_face's_outermost_heavy_atom_ang": 2.3, "binding_energy_eV": {"r²SCAN": 285.49, "RPBE": 285.46, "PBEsol": 285.63}, "shifts": [{"from": "free Hacac's C bonded to O and 2 C (the one at 292.87 eV in r²SCAN, 1.31, 1.38 and 1.49 Å from its heavy neighbours)", "eV": {"r²SCAN": -3.32, "RPBE": -3.22, "PBEsol": -3.14}, "initial-state_part_in_r²SCAN_eV": -0.58, "final-state_part_in_r²SCAN_eV": -2.74}], "in_r²SCAN": {"bader_charge_without_and_with_the_hole_e": [-0.19, -0.83], "species'_gain_of_bader_electrons_with_the_hole": 0.51, "correction_for_the_hole's_images_already_included_eV": -0.02}}, {"line": "O 1s", "atom": "O3", "which_is": "O in Hacac, bonded to H and C, and to Al of the surface", "atoms_like_it_with_itself": 1, "bond_lengths_ang": {"H": [0.99], "C": [1.54], "surface Al": [1.95]}, "hydrogen_bonds": ["donated to O, 1.80 Å from the H"], "height_over_the_clean_face's_outermost_heavy_atom_ang": 2.1, "binding_energy_eV": {"r²SCAN": 532.99, "RPBE": 532.94, "PBEsol": 533.05}, "shifts": [{"from": "free Hacac's O bonded to H and C", "eV": {"r²SCAN": -1.63, "RPBE": -1.67, "PBEsol": -1.57}, "initial-state_part_in_r²SCAN_eV": 0.99, "final-state_part_in_r²SCAN_eV": -2.62}], "in_r²SCAN": {"bader_charge_without_and_with_the_hole_e": [-1.29, -0.86], "species'_gain_of_bader_electrons_with_the_hole": 0.43, "correction_for_the_hole's_images_already_included_eV": -0.02}}, {"line": "C 1s", "atom": "C4", "which_is": "C in Hacac, bonded to 2 C and O", "atoms_like_it_with_itself": 1, "bond_lengths_ang": {"C": [1.35, 1.49], "O": [1.36]}, "height_over_the_clean_face's_outermost_heavy_atom_ang": 2.9, "binding_energy_eV": {"r²SCAN": 285.71, "RPBE": 285.6, "PBEsol": 285.76}, "shifts": [{"from": "free Hacac's C bonded to O and 2 C (the one at 292.87 eV in r²SCAN, 1.25, 1.43 and 1.50 Å from its heavy neighbours)", "eV": {"r²SCAN": -3.08, "RPBE": -3.06, "PBEsol": -2.98}, "initial-state_part_in_r²SCAN_eV": -0.35, "final-state_part_in_r²SCAN_eV": -2.73}], "in_r²SCAN": {"bader_charge_without_and_with_the_hole_e": [0.4, -0.65], "species'_gain_of_bader_electrons_with_the_hole": 0.59, "correction_for_the_hole's_images_already_included_eV": -0.03}}, {"line": "C 1s", "atom": "C5", "which_is": "C in Hacac, bonded to 3 H and C", "atoms_like_it_with_itself": 2, "bond_lengths_ang": {"H": [1.09, 1.09, 1.1], "C": [1.49]}, "height_over_the_clean_face's_outermost_heavy_atom_ang": 3.7, "doubt": "With a hole in every cell the work function is under 2 eV, so the species probably draws too many electrons. In one such test, putting the holes twice as far apart cut those by 30%, and the line by 0.11 eV.", "binding_energy_eV": {"r²SCAN": 285.27, "RPBE": 285.26, "PBEsol": 285.25}, "shifts": [{"from": "free Hacac's C bonded to 3 H and C (the one at 290.88 eV in r²SCAN, 1.50 Å from its heavy neighbour)", "eV": {"r²SCAN": -1.54, "RPBE": -1.57, "PBEsol": -1.53}, "initial-state_part_in_r²SCAN_eV": 0.23, "final-state_part_in_r²SCAN_eV": -1.77}], "in_r²SCAN": {"bader_charge_without_and_with_the_hole_e": [-0.03, -1.15], "species'_gain_of_bader_electrons_with_the_hole": 0.39, "correction_for_the_hole's_images_already_included_eV": -0.14}}, {"line": "C 1s", "atom": "C6", "which_is": "C in Hacac, bonded to H and 2 C", "atoms_like_it_with_itself": 1, "bond_lengths_ang": {"H": [1.08], "C": [1.35, 1.48]}, "height_over_the_clean_face's_outermost_heavy_atom_ang": 3.1, "binding_energy_eV": {"r²SCAN": 284.11, "RPBE": 284.08, "PBEsol": 284.21}, "shifts": [{"from": "free Hacac's C bonded to H and 2 C", "eV": {"r²SCAN": -1.97, "RPBE": -2.01, "PBEsol": -1.93}, "initial-state_part_in_r²SCAN_eV": 0.34, "final-state_part_in_r²SCAN_eV": -2.31}], "in_r²SCAN": {"bader_charge_without_and_with_the_hole_e": [0.06, -1.27], "species'_gain_of_bader_electrons_with_the_hole": 0.48, "correction_for_the_hole's_images_already_included_eV": -0.06}}, {"line": "Al 2p3/2", "atom": "Al7", "which_is": "surface Al bonded to 7 Al, and to O of the species", "atoms_like_it_with_itself": 1, "bond_lengths_ang": {"Al": "2.77 to 3.01", "species O": [1.95]}, "height_over_the_clean_face's_outermost_heavy_atom_ang": 0.3, "binding_energy_eV": {"r²SCAN": 73.13, "RPBE": 73.14, "PBEsol": 73.13}, "shifts": [{"from": "the substrate's own line", "eV": {"r²SCAN": 0.48, "RPBE": 0.49, "PBEsol": 0.48}, "initial-state_part_in_r²SCAN_eV": 0.43, "final-state_part_in_r²SCAN_eV": 0.05}], "in_r²SCAN": {"bader_charge_without_and_with_the_hole_e": [0.55, -0.65], "correction_for_the_hole's_images_already_included_eV": 0.0}}, {"line": "Al 2p3/2", "atom": "Al8", "which_is": "surface Al bonded to 8 Al, and to O of the species", "atoms_like_it_with_itself": 1, "bond_lengths_ang": {"Al": "2.78 to 3.01", "species O": [1.81]}, "height_over_the_clean_face's_outermost_heavy_atom_ang": 0.3, "binding_energy_eV": {"r²SCAN": 72.95, "RPBE": 72.98, "PBEsol": 72.97}, "shifts": [{"from": "the substrate's own line", "eV": {"r²SCAN": 0.3, "RPBE": 0.33, "PBEsol": 0.32}, "initial-state_part_in_r²SCAN_eV": 0.15, "final-state_part_in_r²SCAN_eV": 0.15}], "in_r²SCAN": {"bader_charge_without_and_with_the_hole_e": [0.77, -0.45], "correction_for_the_hole's_images_already_included_eV": 0.0}}, {"line": "Al 2p3/2", "atom": "Al9", "which_is": "surface Al bonded to 6 Al, and to C of the species", "atoms_like_it_with_itself": 1, "bond_lengths_ang": {"Al": [2.78, 2.78, 2.86, 2.89, 2.91, 2.92], "species C": [2.11]}, "height_over_the_clean_face's_outermost_heavy_atom_ang": 0.3, "binding_energy_eV": {"r²SCAN": 72.59, "RPBE": 72.64, "PBEsol": 72.65}, "shifts": [{"from": "the substrate's own line", "eV": {"r²SCAN": -0.06, "RPBE": 0.0, "PBEsol": 0.0}, "initial-state_part_in_r²SCAN_eV": -0.11, "final-state_part_in_r²SCAN_eV": 0.05}], "in_r²SCAN": {"bader_charge_without_and_with_the_hole_e": [0.71, -0.62], "correction_for_the_hole's_images_already_included_eV": 0.0}}], "agreement_of_the_functionals": {"shifts_whose_sign_they_agree_on": 8, "shifts_whose_sign_they_disagree_on": 0, "other_shifts_within_0.1_eV_of_zero_in_one_or_more": 1, "their_mean_span": "0.08 eV, or 5% of the shifts' mean size"}, "clean_face's_top_atoms'_binding_energies_in_r²SCAN_eV": ["Al bonded to 9 Al, 0.0 Å deep: 72.58", "Al bonded to 12 Al, 2.3 Å deep: 72.63"], "structure": {"about": "In Å, with z along the outward normal. The atoms with lines are numbered, and the rest of the species and the slab's nearest atoms follow.", "cell_ang": [[11.281, 0.0, 0.0], [-5.641, 9.77, 0.0], [0.0, 0.0, 22.0]], "atoms": ["O1 0.00 0.00 0.00", "C2 -2.78 0.67 0.19", "O3 -1.83 1.88 0.04", "C4 -0.79 -0.70 0.86", "C5 -0.08 -1.73 1.66", "C6 -2.10 -0.39 0.96", "Al7 -1.66 2.50 -1.80", "Al8 -0.09 -0.07 -1.81", "Al9 -3.12 -0.02 -1.77", "C -3.97 1.21 0.95", "H 0.73 -1.27 2.24", "H 0.39 -2.46 1.00", "H -0.75 -2.25 2.34", "H -2.71 -0.95 1.66", "H -4.44 2.05 0.44", "H -4.72 0.42 1.06", "H -3.67 1.54 1.95", "H -0.94 1.51 0.27", "Al -4.49 2.48 -2.20", "Al -3.04 4.89 -2.07", "Al 1.23 -2.48 -2.13", "Al 2.66 0.00 -2.13", "Al -4.46 -2.44 -2.03", "Al -5.88 0.00 -2.11", "Al -0.23 4.88 -2.02", "Al -1.64 -2.44 -2.08", "Al 1.19 2.46 -2.10", "Al -1.62 0.82 -4.13", "Al -0.21 -1.60 -4.37", "Al 1.18 0.80 -4.38", "Al -3.01 3.25 -4.40", "Al -0.23 3.24 -4.36", "Al -3.02 -1.60 -4.36", "Al -4.42 0.80 -4.39"]}, "run_times": ["the ground state of a slab in VASP, in PBEsol and then RPBE and then r²SCAN (79 atoms): 464 s on 16 vCPUs (Intel Xeon).", "a core hole of a slab in VASP, in PBEsol and then RPBE and then r²SCAN, 9 runs (79 atoms): 452 to 829 s each on 16 vCPUs (AMD EPYC, Intel Xeon)."]}